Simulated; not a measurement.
{"formula": "VHP2O7", "space_group": "P2_1", "property": "Bader charges", "method": {"name": "r²SCAN+U (U = 1 eV on V), with Bader's analysis of the density", "program": "our DFT code", "known_error": "In our tests on over 100 crystals, our DFT code's and VASP's mean charges of an element differed by 0.01 e in the median, and by about 0.3 e at most, in perchlorates, where our DFT code's match a calculation with all the electrons."}, "notes": ["Sites are numbered by element in the order of the structure's list, and are given only where an element's atoms differ by 0.05 e or more.", "A Bader charge is not an oxidation state: in a salt it's usually smaller, and in an alloy it also counts how the atoms share the space.", "Our own script averages the atoms' charges, and gives any maximum of the density on a bond between two like atoms of a non-metal or metalloid to those atoms.", "The remaining notes are on the crystal's structure and ground state.", "In our tests on oxides, the gap in r²SCAN with a U missed measured ones by 0.5 eV on average, and was about as often too wide as too narrow.", "r²SCAN+U can choose the wrong magnetic order, or give one to a crystal that really has none."], "caution": "The crystal's structure or ground state is in some doubt; see the notes after the results.", "values": {"mean_charges_e": {"V": 2.07, "H": 0.67, "P": 3.89, "O": -1.5}, "charges_of_unlike_sites_e": {"O1": -1.5, "O2": -1.51, "O3": -1.52, "O4": -1.48, "O5": -1.46, "O6": -1.44, "O7": -1.59}, "mean_basin_volumes_Å3": {"V": 8.1, "H": 1.7, "P": 2.8, "O": 15.8}}, "structure": {"cell": {"a": 4.914, "b": 7.801, "c": 7.253, "beta": 111.29}, "sites": [["V", "2a", 0.042, 0, 0.2343], ["H", "2a", 0.2237, 0.1853, 0.9221], ["P", "2a", 0.3638, 0.8197, 0.9583], ["P", "2a", 0.3597, 0.7108, 0.5785], ["O", "2a", 0.2219, 0.6521, 0.9723], ["O", "2a", 0.1867, 0.5563, 0.5932], ["O", "2a", 0.2472, 0.9743, 0.027], ["O", "2a", 0.2423, 0.8033, 0.3825], ["O", "2a", 0.3155, 0.1748, 0.3662], ["O", "2a", 0.2939, 0.3032, 0.9141], ["O", "2a", 0.3424, 0.8538, 0.7394]], "relaxed_in": "r²SCAN+U (U = 1 eV on V)", "starting_structure": "a calculated one from the Open Quantum Materials Database"}, "ground_state": {"method": "r²SCAN+U", "program": "our DFT code", "energy_above_hull_meV_per_atom": 21, "magnetic_order": "ferromagnetic", "kind_of_order_is_decided_in_this_method": false}, "notes_on_the_results": {"notes": ["The basins leave out 3% of the cell, where the density is under 0.001 electrons per bohr³.", "The remaining notes are on the crystal's structure and ground state.", "The crystal lies 21 meV per atom above another structure of this formula, one built by analogy with a form of FeHP₂O₇, in space group P2_1/c.", "The magnetic order is undecided, since the lowest states are too close to rank with confidence.", "The gap depends on the order: in r²SCAN+U and on the same k-points, another state, with opposed spins and no net moment, has a gap that is 0.18 eV wider."]}, "run_times": {"this_property": ["Our DFT code, r²SCAN+U single point with Bader charges (22 atoms, 144 k-points, spin-polarised): 60 s on 16 vCPUs (AMD EPYC)."]}}